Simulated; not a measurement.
{"formula": "C12H22ClNO4", "space_group": "P2_1", "property": "band gap", "method": {"name": "HSE06, without phonons or spin–orbit coupling, but for the values that name the coupling", "program": "dft", "known_error": "In our tests on crystals of molecules or rare-gas atoms, HSE06's gap was 2 to 4.6 eV narrower than our G₀W₀'s and 3.8 narrower than one measured band gap, though 0.3 above one edge of absorption."}, "notes": ["Coordinates of k are in the reciprocal axes of the conventional cell."], "structure": {"cell": {"a": 6.165, "b": 7.73, "c": 13.803, "beta": 100.13}, "sites": [["C", "2a", -0.009, 0, 0.3169], ["C", "2a", 0.0131, 0.5832, 0.5833], ["C", "2a", -0.0011, 0.6072, 0.3129], ["C", "2a", 0.0087, 0.612, 0.992], ["C", "2a", 0.0471, 0.6518, 0.2102], ["C", "2a", 0.1757, 0.8676, 0.3216], ["C", "2a", 0.1747, 0.5149, 0.1646], ["C", "2a", 0.2123, 0.1571, 0.4604], ["C", "2a", 0.3917, 0.0192, 0.4677], ["C", "2a", 0.3982, 0.9416, 0.3664], ["C", "2a", 0.4011, 0.4782, 0.2253], ["C", "2a", 0.4781, 0.8283, 0.8116], ["H", "2a", 0.0198, 0.0989, 0.2638], ["H", "2a", 0.0599, 0.4869, 0.5325], ["H", "2a", 0.0604, 0.6351, 0.9217], ["H", "2a", 0.0355, 0.4733, 0.3349], ["H", "2a", 0.0998, -0.0001, 0.0136], ["H", "2a", 0.0786, 0.223, 0.9857], ["H", "2a", 0.1076, 0.1798, 0.8394], ["H", "2a", 0.0747, 0.3981, 0.1524], ["H", "2a", 0.1392, 0.6844, 0.5907], ["H", "2a", 0.1668, 0.4396, 0.7138], ["H", "2a", 0.1744, 0.132, 0.6838], ["H", "2a", 0.2068, 0.2135, 0.5325], ["H", "2a", 0.2533, 0.2632, 0.4138], ["H", "2a", 0.3083, 0.6887, 0.0753], ["H", "2a", 0.3033, 0.4893, 0.0331], ["H", "2a", 0.3569, 0.916, 0.5174], ["H", "2a", 0.3824, 0.4476, 0.301], ["H", "2a", 0.4404, 0.0413, 0.3167], ["H", "2a", 0.4676, 0.0981, 0.134], ["H", "2a", 0.4475, 0.5736, 0.5009], ["H", "2a", 0.4796, 0.3383, 0.6299], ["H", "2a", 0.496, 0.0934, 0.7715], ["O", "2a", 0.14, 0.7179, 0.3773], ["O", "2a", 0.1807, 0.8035, 0.225], ["O", "2a", 0.281, 0.8276, 0.8111], ["O", "2a", 0.3874, 0.1978, 0.1578], ["N", "2a", 0.2101, 0.5778, 0.0657], ["Cl", "2a", 0.44, 0.374, 0.923]], "relaxed_in": "r²SCAN+rVV10", "starting_structure": "a measured one from the Crystallography Open Database"}, "values": {"band_gap_eV": 6.3, "gap_type": "indirect", "valence_top_at": "Γ", "conduction_bottom_at": "zone-boundary point k = (0.5, 0, 0)", "least_direct_gap_eV": 6.33, "least_direct_gap_at": "Γ", "band_gap_with_spin_orbit_eV": 6.3}, "ground_state": {"method": "r²SCAN+rVV10", "program": "dft", "energy_above_hull_meV_per_atom": 135, "band_gap_eV": 5.03, "magnetic_order": "none"}, "notes_on_the_results": {"notes": ["Spin–orbit coupling doesn't change the gap in r²SCAN on this structure, and so is taken not to change HSE06's.", "The remaining notes are on the crystal's structure and ground state.", "Its volume ends 6% smaller than in the measured structure from which it began. The calculation leaves out thermal and zero-point expansion."]}, "run_times": {"this_property": ["HSE06 single point with band energies (80 atoms, 12 k-points, bands at 7 k-points): 46 s on 32 vCPUs (Intel Xeon).", "r²SCAN single point, 2 runs (80 atoms): 15 s (16 k-points) and 21 s (60 k-points) on 16 vCPUs.", "r²SCAN single point with band energies, 2 runs (80 atoms, 16 k-points): 23 s (bands at 35 k-points) and 35 s (bands at 56 k-points) on 16 vCPUs (AMD EPYC).", "r²SCAN+SOC single point with band energies (80 atoms, 16 k-points, with a search for the band edges over many further k-points): 4.8 min on 16 vCPUs (Intel Xeon).", "Together these used 2.1 vCPU-hours.", "Of these, the runs added for a study of the band edges with spin–orbit coupling (methods run: r²SCAN, r²SCAN+SOC) used 1.7 vCPU-hours.", "A calculation may also rest on runs that weren't added for it."]}}